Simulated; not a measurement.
{"formula": "Cu2FeGeSe4", "space_group": "I-42m", "property": "vacancy", "of": {"defect": "Se vacancy", "charge": 0}, "method": {"name": "r²SCAN supercell, relaxed in a fixed cell", "program": "dft", "known_error": "In 25 pure metals the vacancy's energy was 0.3 eV from the measured one on average and up to 1.1 eV off, and five vacancies other than O's in compounds with a gap were 0.2 to 1.1 eV too low; no alloy or metallic compound was checked, and of magnetic compounds only two oxides, whose O vacancies were 0.3 and 0.9 eV too high."}, "notes": ["It is in an antiferromagnetic supercell of 64 atoms that repeats every 11.2 Å.", "In the compound the chemical potential of Se is at most its element's, and wherever it is lower, the vacancy costs less by as much.", "Only the neutral defect was calculated, though in a crystal with a gap a charged one may cost less.", "The remaining notes are on the crystal's structure and ground state.", "r²SCAN can choose the wrong magnetic order, or give one to a crystal that really has none."], "caution": "The crystal's structure or ground state is in some doubt; see the notes after the results.", "values": {"formation_energy_with_its_atom_put_in_its_element_eV": 2.47, "the_same_with_no_atom_moved_eV": 3.33, "element_as": "trigonal Se (space group P3_121)", "change_of_net_moment_muB": 0.0}, "structure": {"cell": {"a": 5.611, "c": 11.005}, "sites": [["Cu", "4d", 0, 0.5, 0.25], ["Fe", "2a", 0, 0, 0], ["Ge", "2b", 0, 0, 0.5], ["Se", "8i", 0.2519, 0.2519, 0.128]], "relaxed_in": "r²SCAN", "starting_structure": "a calculated one from the Materials Project"}, "ground_state": {"method": "r²SCAN", "program": "dft", "energy_above_hull_meV_per_atom": 13, "magnetic_order": "antiferromagnetic"}, "notes_on_the_results": {"notes": ["A magnetic order or a slight distortion makes its Se atoms unlike, and this is the cheapest that was calculated.", "Relaxing moves the nearest atoms: 2 Cu by 0.55 Å outwards; 1 Ge by 0.47 Å inwards; 1 Fe by 0.36 Å outwards. The distances that shorten by 0.4 Å or more, to under 3.6 Å, are 2 Cu–Fe from 3.93 to 3.47 Å, 2 Cu–Cu from 3.97 to 3.52 Å and 2 Cu–Ge from 3.93 to 3.52 Å.", "The crystal's gap in r²SCAN is 0.54 eV, and the vacancy leaves no level deep in it, and no free electrons or holes. Its filled levels lie in the valence band or near it, so any electrons that it frees lie that low, which doesn't rule out a deep donor.", "A learned potential (PET-OMat) gave DFT its first guesses. It also pushed the atoms around this vacancy to look for other minima, and the lowest that it reached in that way led DFT to a higher form. From the undistorted crystal, DFT reached the same energy. Also relaxed: another Se from its first guess, at the same energy (its largest move is Cu's 0.55 Å and its shortest new contact is Cu–Fe at 3.46 Å); Se from a pushed guess, 0.45 eV higher (its largest move is Cu's 0.86 Å and its shortest new contact is Cu–Cu at 2.57 Å); another Se from a pushed guess, 0.45 eV higher (its largest move is Cu's 0.86 Å and its shortest new contact is Cu–Cu at 2.57 Å).", "The remaining notes are on the crystal's structure and ground state.", "Without a U, the gap in r²SCAN of a compound with moments on an open d shell can be several times too narrow."]}, "run_times": {"this_property": ["The learned potential PET-OMat, relaxations of a supercell with a vacancy (63 atoms, 2 defect positions): 48 s on 16 vCPUs (AMD EPYC).", "r²SCAN relaxation in a fixed cell, 7 runs (6 k-points, spin-polarised): from 1.7 min (64 atoms, 4 steps) to 3.2 min (63 atoms, 7 steps) on 16 vCPUs (AMD EPYC), summing to 16 min.", "r²SCAN single point, 5 runs (spin-polarised): from 30 s (16 atoms, 144 k-points) to 6.6 min (63 atoms, 36 k-points) on 16 vCPUs (AMD EPYC), summing to 16 min.", "r²SCAN single point (16 atoms, 24 k-points, spin-polarised): 37 s on 4 vCPUs (AMD EPYC).", "Together these used 8.9 vCPU-hours.", "Its runs, timed or not, include those on the perfect crystal, but not any shared ones behind its element's energy."]}}